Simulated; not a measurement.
{"material": "amorphous Si₆₇N₁₇H₁₆ at 2.361 g/cm³", "nominal_atomic_percent": {"H": 16.0, "N": 17.0, "Si": 67.0}, "how_its_cells_were_made": "Learned potentials (NEPs) cooled 6 melts of about 115 atoms (starting temperature 2900 to 3200 K) at 6.4 to 400 K/ps, at the stated density. Of several coolings of each, the amorphous one of lowest energy was annealed by the learned potential PET-MAD. The amorphous ones were 6 from NEP89. VASP, in r²SCAN+rVV10 without spin, then relaxed each glass's atoms at 0 K. Springs hindered gas molecules from forming while it was hot. The density is an input. So fast a quench leaves far more dangling bonds than a real film has, and the composition may really crystallise or unmix.", "cell": "Number 3 of 6. One cell's values scatter about the glass's.", "atoms_in_the_cell": {"H": 18, "N": 20, "Si": 77}, "structure": {"method": "A learned potential's quench, last relaxed in r²SCAN+rVV10 by our DFT code.", "cubic_cell_side_angstrom": 12.006, "positions_angstrom": {"H": [[3.72, 2.45, 3.26], [5.6, 4.15, 7.7], [6.83, 1.62, 7.88], [11.64, 8.51, 1.19], [7.86, 0.22, 5.57], [5.1, 1.5, 7.27], [5.45, 7.33, 6.31], [2.19, 11.24, 4.24], [9.78, 9.73, 10.51], [5.96, 0.75, 9.88], [0.68, 9.28, 9.34], [1.01, 7.77, 7.92], [5.29, 8.99, 6.94], [4.96, 10.07, 11.34], [6.26, 11.27, 6.36], [7.81, 2.43, 5.76], [3.18, 5.59, 8.79], [11.5, 9.7, 7.74]], "N": [[2.89, 1.41, 5.55], [2.82, 9.12, 7.93], [4.93, 10.74, 8.8], [8.26, 7.69, 9.89], [3.24, 6.6, 8.74], [10.25, 11.35, 6.17], [3.14, 3.79, 6.84], [5.48, 8.17, 9.55], [1.47, 1.84, 8.05], [8.97, 9.75, 8.07], [3.8, 10.87, 6.16], [4.36, 6.29, 11.25], [7.26, 10.26, 10.42], [5.08, 0.45, 4.24], [5.29, 3.04, 5.32], [1.9, 11.46, 9.4], [1.0, 11.66, 6.58], [11.17, 0.03, 8.7], [4.3, 1.43, 7.9], [2.95, 8.8, 10.57]], "Si": [[5.25, 11.1, 5.27], [7.23, 2.52, 9.01], [10.67, 0.73, 10.26], [7.73, 5.51, 4.89], [9.57, 4.54, 10.2], [0.29, 4.73, 7.63], [4.68, 0.39, 9.22], [9.22, 10.69, 1.21], [7.43, 2.07, 2.77], [2.48, 9.19, 0.22], [0.81, 3.49, 4.07], [2.08, 9.72, 9.36], [3.7, 5.78, 0.79], [8.16, 9.14, 4.61], [6.97, 3.2, 4.79], [9.48, 8.66, 2.65], [0.17, 9.09, 11.92], [6.75, 7.0, 9.3], [4.23, 1.89, 4.54], [5.53, 8.14, 2.09], [1.22, 3.2, 9.15], [5.64, 9.8, 10.06], [4.8, 6.33, 5.43], [8.66, 3.29, 11.97], [3.05, 11.45, 0.63], [2.92, 2.1, 7.13], [9.73, 2.22, 3.1], [11.03, 2.37, 5.08], [3.17, 7.75, 1.93], [9.77, 11.95, 3.02], [2.45, 11.74, 5.61], [11.74, 6.94, 8.07], [1.37, 7.41, 3.48], [5.9, 2.52, 0.9], [11.66, 0.13, 5.54], [11.89, 5.54, 3.44], [11.4, 3.08, 10.57], [1.87, 4.56, 5.91], [3.04, 2.89, 10.62], [5.38, 4.61, 1.93], [5.51, 3.24, 10.57], [8.91, 11.3, 5.06], [6.15, 9.7, 3.7], [0.98, 2.61, 1.87], [6.02, 6.27, 3.48], [7.3, 5.19, 0.7], [10.81, 7.78, 6.0], [2.53, 6.72, 5.36], [7.42, 11.44, 11.74], [4.77, 4.24, 6.46], [4.26, 9.91, 7.46], [10.42, 10.71, 7.74], [7.66, 6.34, 7.2], [0.25, 5.2, 11.55], [10.7, 3.11, 1.22], [2.52, 7.5, 7.5], [8.58, 4.3, 8.13], [6.26, 12.01, 2.99], [8.57, 9.39, 9.72], [5.33, 0.19, 0.9], [8.42, 1.32, 10.67], [11.6, 8.87, 3.89], [10.12, 5.75, 5.02], [8.78, 8.45, 6.8], [5.9, 5.5, 10.86], [2.85, 0.47, 10.56], [11.64, 7.26, 10.47], [1.0, 0.2, 1.58], [10.88, 5.4, 1.4], [9.4, 6.81, 10.9], [9.0, 6.75, 1.21], [0.86, 0.23, 8.22], [3.96, 7.47, 10.07], [11.93, 11.2, 3.45], [10.35, 3.99, 6.61], [11.29, 11.3, 0.07], [2.15, 4.09, 0.42]]}}, "density": {"method": "It's an input.", "g_per_cm3": 2.36}, "pressure": {"method": "The static pressure at that density, in r²SCAN+rVV10 by our DFT code.", "known_error": "It was within 1.5 GPa of VASP's in 19 films. It depends on the quench, and isn't a prediction of a deposited film's stress.", "gpa": 1.2}, "thermal_conductivity": {"method": "Calculated by the harmonic theory of Allen and Feldman, in r²SCAN+rVV10 without spin, by our plane-wave PAW DFT code. That relaxed the cell's atoms again at its volume, to 0.003 eV/Å, and found its force constants by perturbation theory, at 500 eV and the k-point (¼, ¼, ¼). They were interpolated to 4×4×4 wavevectors, with the long-ranged forces of the Born charges. A mode's diffusivity sums its couplings to the others by the heat flux, and we gave that sum's delta function a Gaussian's standard deviation of 1.2 meV, which is four spacings of the lower half of the modes. The modes have Bose–Einstein statistics, and the structure is frozen at every temperature. Anharmonicity, the long free paths of sound waves, any electrons' heat and a film's interfaces are left out.", "known_error": "It failed its check, and can read far too low. For 17 films of silicon nitride, silicon and carbon at room temperature, it gave a median 0.7 of the measured value, and 0.4 to 1.0 for eight in ten. It told them apart no better than one constant does. Hydrogenated silicon came out at a third of the measured value, and a bulk diamond-like carbon at under a tenth. Three carbon films read 0.8 to 1.5 at room temperature, and 0.4 to 0.9 at 100 K.", "cautions": ["Some of these results are doubtful; see the notes after them."], "at_300_k_w_per_m_k": 0.707, "along_x_y_and_z_at_300_k_w_per_m_k": [0.688, 0.747, 0.687], "by_temperature_w_per_m_k": {"100 K": 0.399, "150 K": 0.538, "200 K": 0.622, "250 K": 0.673, "300 K": 0.707, "400 K": 0.747, "500 K": 0.768, "600 K": 0.781}, "notes_on_the_results": {"cautions": ["In this cell, halving or doubling the Gaussian changes the value at 100 K by 17%."]}}, "dielectric_response": {"method": "Perturbation theory in r²SCAN+rVV10 by our DFT code, on a shifted 2×2×2 mesh, with the ions' part from the harmonic modes at Γ. One soft mode can dominate that part in a cell.", "known_error": "These weren't checked against measurements, and defect levels in a quenched cell's gap can inflate them. In 16 cells the electronic constant was a median 7% above that of a method in VASP, and the static one 11%.", "electronic_dielectric_constant": 11.6, "static_dielectric_constant": 13.8, "mean_born_charges_e": {"H": -0.58, "N": -3.17, "Si": 0.96}}, "run_times": ["r²SCAN+rVV10 relaxation, perturbation theory with a field and Allen–Feldman sums in our DFT code (115 atoms): 1,747 s on 16 vCPUs (AMD EPYC)."]}